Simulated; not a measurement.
{"formula": "Ce2Fe2O3S2", "space_group": "I4/mmm", "property": "electric field gradients and quadrupole couplings", "method": {"name": "r²SCAN", "program": "dft", "known_error": "In our tests on 74 crystals, none a known magnet or with a U, 83 quadrupole couplings lay typically 10% from the measured ones, but small ones can be far off, and in four salts with nearly degenerate d orbitals Fe's Mössbauer splittings were mostly 1.6 to 3 times too large."}, "notes": ["The gradients are for atoms at rest. Vzz is the tensor's principal value of largest size. A coupling is the size of eQVzz/h, for the isotope's tabulated quadrupole moment Q (Stone, IAEA, INDC(NDS)-0833, 2021). A site's number counts its element's sites in the structure's order.", "Spin–orbit coupling is left out, which can move the gradients at and beside Ce. In our tests it moved some heavy elements' by next to nothing, and Bi's in Bi₂Se₃ by over half.", "The remaining notes are on the crystal's structure and ground state.", "r²SCAN leaves the 4f electron of trivalent Ce at the Fermi level, which can make an insulator a metal. A partly filled 4f shell has several states in r²SCAN, and a calculation can end in one that is up to 0.1 eV per atom above the lowest.", "Without a U, r²SCAN can turn an insulating oxide or halide with moments into a metal.", "r²SCAN can give a metal moments that are too large, or that the real one lacks, and can choose the wrong order.", "r²SCAN puts the magnetic metals Cr, Fe and Co too low in energy beside many of their compounds, so this crystal's energy above the hull may be too high."], "caution": "Some of these results are doubtful; see the notes after them.", "values": {"sites": {"Ce": {"Vzz_1e21_V_per_m2": null}, "Fe": {"Vzz_1e21_V_per_m2": -5.14, "asymmetry": 0.37}, "O1": {"Vzz_1e21_V_per_m2": -2.0, "asymmetry": 0.03, "Vzz_axis": "along c", "isotope": "17O", "quadrupole_coupling_size_MHz": 1.24, "highest_NQR_line_MHz": 0.371}, "O2": {"Vzz_1e21_V_per_m2": 0.39, "asymmetry": 0.86, "Vzz_axis": "along c", "isotope": "17O", "quadrupole_coupling_size_MHz": 0.242, "highest_NQR_line_MHz": 0.066}, "S": {"Vzz_1e21_V_per_m2": -3.63, "asymmetry": 0.08, "isotope": "33S", "quadrupole_coupling_size_MHz": 6.09, "highest_NQR_line_MHz": 3.05}}}, "structure": {"cell": {"a": 3.996, "c": 17.335}, "sites": [["Ce", "4e", 0, 0, 0.1792], ["Fe", "4c", 0, 0.5, 0], ["O", "2a", 0, 0, 0], ["O", "4d", 0, 0.5, 0.25], ["S", "4e", 0, 0, 0.4042]], "relaxed_in": "r²SCAN", "starting_structure": "a calculated one from the Materials Project"}, "ground_state": {"method": "r²SCAN", "program": "dft", "energy_above_hull_meV_per_atom": 67, "magnetic_order": "ferrimagnetic"}, "notes_on_the_results": {"notes": ["In 10²¹ V/m², Vzz comes out as +7.31 (asymmetry 0.32) at Ce. That isn't given as a value, since the f shell may be partly filled, and this calculation can't be relied on for which of its orbitals are filled.", "By Löwdin's projections, O1's p orbital along the axis of Vzz holds 1.76 electrons, and the two across it 1.72 each on average; O2's p orbital along the axis of Vzz holds 1.63 electrons, and the two across it 1.62 each on average. These counts move charge from anions to cations, so they compare only between sites with like neighbours, and to about 0.03 electron. In our tests an imbalance of under 0.2 electron followed the gradient poorly.", "At Fe and S, a coarser mesh of k-points may change the gradient by up to a quarter, or by 0.04 × 10²¹ V/m² where it is small.", "The gradients are those of the magnetic state, whose order, uneven filling of the orbitals or slight distortion can give a site a gradient or an asymmetry that the structure's symmetry forbids. Where it makes a site's atoms differ, the largest is given. Vzz runs from +6.14 to +7.31 at Ce and from −3.63 to −3.44 at S. An NQR line leaves out the hyperfine field of that order, which would split it.", "Where the asymmetry is near 1, Vzz's sign and axis say little.", "The remaining notes are on the crystal's structure and ground state.", "A distortion to a lower symmetry shifts atoms by up to 0.04 Å, which is averaged out in the structure that is given."]}, "run_times": {"this_property": ["r²SCAN single point with electric field gradients, 2 runs (18 atoms, spin-polarised): 5.4 min (405 k-points) and 7.5 min (756 k-points) on 16 vCPUs.", "r²SCAN single point (18 atoms, 405 k-points, spin-polarised): 5.0 min on 16 vCPUs (AMD EPYC).", "Together these used 4.8 vCPU-hours."]}}